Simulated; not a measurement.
{"formula": "MoOs3", "space_group": "P6_3/mmc", "property": "relaxed structure and formation energy", "method": {"name": "r²SCAN", "program": "our DFT code", "known_error": "On alloys and other crystals with few anions or none in our tests, it missed measured formation enthalpies by 0.05 eV per atom and volumes by 1.5% on average. Its competing phases and elements may have used any of our builds. Put on one zero, their energies agreed within 0.13 meV per atom in nine of ten, but about one magnetic run in fifty ended in another state."}, "notes": ["A learned potential took the relaxation's first steps, and DFT finished it. No distortion of lower symmetry was looked for, except any that an order of spins or orbitals brings, so the crystal may be unstable against one.", "The values with spin–orbit coupling rest on a further run, with no atom moved. All the others leave it out. In our tests on six compounds, our DFT code and VASP differed by 0.01 eV per atom on average in the coupling's effect on the formation energy.", "The hull is built from a list of measured and predicted phases of these elements, in the same method. Most of those were relaxed by a learned potential and then loosely by DFT, which in a few left the potential's cell as it was.", "In our tests the cohesive energies of 22 transition metals missed by 0.4 eV per atom on average, and a compound carries its elements' errors in proportion.", "The states at the Fermi level are averaged over about 0.1 eV.", "The formation energy is relative to bcc Mo and hcp Os.", "Our list of phases has no other structure of this formula, so none was compared."], "structure": {"cell": {"a": 5.511, "c": 4.37}, "sites": [["Mo", "2c", "1/3", "2/3", 0.25], ["Os", "6h", 0.8337, 0.6674, 0.25]], "relaxed_in": "r²SCAN", "before_relaxation": {"source": "a calculated one, made by putting other elements into a structure from the Materials Project or the Crystallography Open Database and relaxing it with the learned potential PET-OMat", "space_group": "P6_3/mmc", "cell": {"a": 5.556, "c": 4.395}, "sites": [["Mo", "2c", "1/3", "2/3", 0.25], ["Os", "6h", 0.8332, 0.6664, 0.25]]}}, "values": {"formation_energy_eV_per_atom": -0.051, "energy_above_hull_meV_per_atom": 0, "cohesive_energy_eV_per_atom": 7.55, "band_gap_eV": 0.0, "states_at_fermi_level_per_eV_per_atom": 0.77, "unenhanced_sommerfeld_coefficient_mJ_per_K2_per_mol_of_atoms": 1.81, "density_g_per_cm3": 19.26, "volume_Å3_per_atom": 14.37, "magnetic_order": "none", "formation_energy_with_spin_orbit_eV_per_atom": -0.061, "band_gap_with_spin_orbit_eV": 0.0, "states_at_fermi_level_with_spin_orbit_per_eV_per_atom": 0.8, "dimensions_of_bonding": 3, "is_polar": false, "nearest_neighbours_Å": {"Mo–Os": 2.7, "Os–Os": 2.7}, "neighbours": {"Mo": "12 Os (6 at 2.70 and 6 at 2.76 Å) [anticuboctahedron]", "Os": "8 Os (4 at 2.70, 2 at 2.75 and 2 at 2.76 Å) and 4 Mo (2 at 2.70 and 2 at 2.76 Å) [anticuboctahedron]"}, "shortest_distances_of_other_pairs_Å": {"Mo–Mo": 3.86}, "lowest_mixture_of_other_formulas": [{"formula": "MoOs5", "space_group": "Amm2", "share_of_atoms": 0.9, "formation_energy_eV_per_atom": -0.049, "structure_is_from": "our own calculations"}, {"formula": "Mo", "share_of_atoms": 0.1}], "energy_above_that_mixture_meV_per_atom": -7}, "notes_on_the_results": {"notes": ["The relaxed crystal is itself among the listed phases, one built by analogy with a form of WOs₃.", "No lower state came from starting with parallel or opposed spins."]}, "run_times": {"relaxation_and_ground_state": ["The learned potential PET-MAD, first guess at the structure, which DFT may not use (8 atoms): 19 s on 4 vCPUs (AMD EPYC).", "Our DFT code, r²SCAN single point, 17 runs: from 6 s (8 atoms, 384 k-points, light settings) to 49 s (8 atoms, 392 k-points, spin-polarised, light settings) on 4 vCPUs, summing to 5.2 min.", "Our DFT code, r²SCAN relaxation, 2 runs (8 atoms): 11 s (441 k-points, 5 steps) and 20 s (891 k-points, 4 steps) on 4 vCPUs (Intel Xeon).", "Our DFT code, r²SCAN single point with band energies (8 atoms, 441 k-points, bands at 166 k-points): 13 s on 4 vCPUs (Intel Xeon Platinum 8488C).", "Our DFT code, r²SCAN single point with density of states (8 atoms, 189 k-points, 1,512-point k-mesh for the density of states): 5 s on 4 vCPUs (AMD EPYC 9R45).", "Our DFT code, r²SCAN+SOC single point with density of states (8 atoms, 189 k-points, 1,512-point k-mesh for the density of states): 55 s on 4 vCPUs (Intel Xeon Platinum 8488C).", "Together these used 29 vCPU-minutes."]}}